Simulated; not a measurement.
{"formula": "Ca2La5Y", "space_group": "I4/mmm", "property": "Bader charges", "method": {"name": "r²SCAN, with Bader's analysis of the density", "program": "our DFT code", "known_error": "In our tests on over 100 crystals, our DFT code's and VASP's mean charges of an element differed by 0.01 e in the median, and by about 0.3 e at most, in perchlorates, where our DFT code's match a calculation with all the electrons."}, "notes": ["Sites are numbered by element in the order of the structure's list, and are given only where an element's atoms differ by 0.05 e or more.", "A Bader charge is not an oxidation state: in a salt it's usually smaller, and in an alloy it also counts how the atoms share the space.", "Our own script averages the atoms' charges, and gives any maximum of the density on a bond between two like atoms of a non-metal or metalloid to those atoms.", "Electrons between the atoms, as in an electride, count as an atom's unless the density has a maximum there."], "caution": "The crystal's structure or ground state is in some doubt; see the notes after the results.", "values": {"mean_charges_e": {"Ca": 0.83, "La": -0.39, "Y": 0.27}, "charges_of_unlike_sites_e": {"La1": -0.09, "La2": -0.46}, "mean_basin_volumes_Å3": {"Ca": 24.5, "La": 45.1, "Y": 31.2}}, "structure": {"cell": {"a": 5.233, "c": 22.325}, "sites": [["Ca", "4e", 0, 0, 0.2498], ["La", "2a", 0, 0, 0], ["La", "8g", 0, 0.5, 0.1174], ["Y", "2b", 0, 0, 0.5]], "relaxed_in": "r²SCAN", "starting_structure": "a calculated one from the Alexandria database"}, "ground_state": {"method": "r²SCAN", "program": "our DFT code", "energy_above_hull_meV_per_atom": 54, "magnetic_order": "none", "kind_of_order_is_decided_in_this_method": false}, "notes_on_the_results": {"notes": ["The remaining notes are on the crystal's structure and ground state.", "The magnetic order is undecided, since the lowest states are too close to rank with confidence."]}, "run_times": {"this_property": ["Our DFT code, r²SCAN single point with Bader charges (8 atoms, 392 k-points): 58 s on 4 vCPUs (Intel Xeon)."]}}